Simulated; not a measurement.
{"material": "amorphous SiO₂/largely crystalline HfO₂ with an oxide layer of 75% Ge and 25% Mg", "family": "dipole layers between amorphous silica and largely crystalline hafnia", "design": {"dopant": "Mg", "codopant": "Ge", "share": 75}, "added_cations_1e14_per_cm2": {"Ge": 5.44, "Mg": 1.81}, "method": "Learned potentials made this structure. NEP89 quenched the two films, and PET-MAD relaxed them, and then, with every mass set to 25 u, melted the middle of the stack at 5000 K, held it at 3200 K for 4.5 ps, cooled it to 1400 K in 9 ps and then to 100 K, and relaxed it. r²SCAN at 500 eV (PAW, Γ point, dipole correction) then relaxed it for up to 12 steps, towards 0.12 eV/Å. Atoms tagged 0 stayed where the potentials put them, and those tagged 2 moved as one body. The undoped stacks' and crystalline oxides' values were calculated beforehand in the DFT code, with the same PAW files. A threshold shift is the vacuum step of a blank, which is the same stack with a layer of HfO₂, less this stack's.", "check_against_measurements": "This method missed its check: for six elements, differences between mean shifts were 0.32 V off, where 0.25 was allowed and predicting no change gives 0.44. That supports a large change's direction, and not its size. The other quantities are unchecked. No measured shift was compared for Ge.", "limits": "There is no silicon channel, gate metal or fixed charge, and the layer was put at the interface by hand. The potentials have no explicit long-range electrostatics. PET-MAD's energies favour large dipoles more than r²SCAN's do, so it probably exaggerates differences between layers. The slab's free faces can set its gap. The melt's height is fixed by an assumed volume for each oxide, which the added thickness mostly repeats.", "note": "This is one small glass. Its step scatters from glass to glass by 0.6 to 1.2 V, depending on the layer, so only the mean of many is a prediction. A state's shares are as the DFT code divides it among the atoms, and another division would give other shares.", "zero_of_the_shifts": "The blank only adds HfO₂ to HfO₂, which should shift nothing, yet its vacuum step lies 0.26 ± 0.05 V from that of the stack with no layer, for an unknown cause. So the zero of these shifts is unsure by about that much, and those from the blank were mostly more negative than the measured ones. This layer's mean shift is negative from the blank and positive from the stack with no layer, so the calculation doesn't show which way it moves a threshold.", "threshold_shift_of_all_cells_V": {"mean": -0.193, "standard_error": 0.07, "cells": 127, "mean_from_the_stack_with_no_layer": 0.063}, "r2SCAN": {"vacuum_step_hafnia_less_silica_eV": -1.622, "slab_gap_eV": 3.615, "highest_filled_state_shares": {"O": 0.95, "Si": 0.03, "Hf": 0.0, "Ge": 0.0, "Mg": 0.02}, "lowest_empty_state_shares": {"O": 0.49, "Si": 0.02, "Hf": 0.39, "Ge": 0.1, "Mg": 0.0}, "threshold_shift_V": 0.121, "largest_force_left_eV_per_angstrom": 0.101, "dopants": {"Ge": {"effective_coordination_number": 4.08, "oxygen_bond_angstrom": 1.767, "share_of_its_oxygens_on_Si": 0.5, "share_of_its_oxygens_on_Hf": 0.5}, "Mg": {"effective_coordination_number": 3.95, "oxygen_bond_angstrom": 1.982, "share_of_its_oxygens_on_Si": 0.67, "share_of_its_oxygens_on_Hf": 0.33}}, "Si_O_Si_bridges": 41, "oxygens_on_one_Si": 15, "O_O_bonds": 0}, "structure_from_the_learned_potentials": {"cell_angstrom": [10.5, 10.5, 29.0], "elements": "O Si O O O O Si O O O Si O O O Si O O Si O Si O Si O O O Si O Si Si O Si Si O O O O Si O O O O O Si O O O O O Si Si Si Si O O O O O O O O Si O O Si Si Si O O Si O Si O O Hf O Hf Hf Hf Hf O Hf O Hf Hf O O Hf O Hf O Hf O Hf O O Hf O O O Hf O Hf O O O O O O O O O O Hf O O O O O O O O O O O Hf Hf Hf O Hf O O Hf O O O O Hf O Hf O Hf O O O O O O O Ge O O O O O O Ge Mg O O Ge Ge Ge Mg O O Ge", "tags": "0101000010011010010001010111010000100011110111101101010110111110100100111122112212211212121122221111122122211221212221111222122111121211122221211111111111111111111111", "positions_angstrom": [[2.121, 7.28, 5.284], [6.361, 8.615, 10.06], [10.264, 1.556, 8.019], [2.218, 0.408, 14.113], [2.691, 8.242, 7.773], [8.355, 8.876, 6.838], [4.831, 10.38, 6.168], [0.05, 10.174, 6.058], [3.976, 0.642, 12.559], [6.27, 8.581, 8.406], [0.687, 0.964, 6.795], [5.726, 7.232, 10.599], [1.456, 2.955, 10.004], [10.127, 7.461, 5.655], [2.254, 7.24, 11.127], [0.096, 8.623, 8.071], [5.405, 4.219, 6.434], [4.881, 5.93, 10.166], [1.073, 3.748, 7.624], [0.381, 2.865, 8.778], [3.674, 9.359, 5.589], [8.908, 3.179, 10.857], [3.021, 3.514, 5.761], [8.941, 6.035, 15.949], [0.8, 4.905, 5.3], [6.054, 3.473, 11.617], [5.475, 5.098, 15.127], [3.986, 0.832, 14.467], [0.868, 6.426, 5.868], [5.621, 2.041, 11.022], [1.425, 3.586, 6.048], [3.498, 0.993, 8.39], [4.831, 1.484, 5.694], [4.603, 10.494, 7.76], [7.863, 8.606, 10.745], [6.742, 6.724, 6.677], [9.913, 8.779, 6.609], [4.023, 2.496, 7.992], [3.489, 0.81, 10.004], [1.984, 3.836, 12.64], [10.04, 9.824, 11.946], [6.134, 3.406, 13.221], [6.857, 8.356, 6.92], [3.336, 6.276, 10.376], [1.634, 6.426, 12.422], [9.461, 3.422, 9.366], [5.095, 4.666, 11.148], [1.055, 6.288, 7.486], [1.552, 5.209, 13.449], [6.748, 4.385, 14.356], [1.317, 7.613, 8.376], [6.901, 10.204, 14.79], [0.813, 2.128, 5.645], [6.434, 8.735, 15.356], [2.126, 0.716, 7.538], [2.718, 8.668, 11.548], [0.934, 1.43, 11.9], [6.137, 9.443, 5.924], [8.818, 1.622, 11.383], [1.14, 7.311, 9.938], [4.73, 0.695, 11.122], [10.125, 3.742, 11.79], [0.028, 5.171, 14.135], [5.452, 5.758, 7.047], [9.913, 0.885, 12.329], [3.242, 7.932, 6.256], [4.287, 6.706, 6.44], [5.614, 9.919, 10.67], [4.372, 2.923, 6.449], [5.309, 5.519, 8.654], [1.085, 3.045, 11.581], [7.56, 5.576, 13.535], [4.266, 4.494, 20.102], [7.815, 5.756, 18.533], [2.539, 3.387, 21.695], [4.289, 4.801, 22.181], [4.478, 5.723, 18.418], [9.547, 3.047, 19.544], [4.289, 10.048, 22.194], [6.043, 5.913, 21.901], [6.025, 8.386, 19.511], [9.538, 3.383, 21.699], [0.789, 4.799, 22.181], [2.702, 8.466, 19.666], [3.945, 10.238, 15.893], [2.538, 0.661, 21.898], [9.364, 8.509, 19.646], [4.288, 8.674, 23.666], [0.8, 0.427, 18.223], [7.785, 3.426, 23.654], [4.18, 0.496, 18.123], [7.866, 3.646, 15.264], [9.54, 2.132, 23.283], [2.538, 8.635, 21.711], [4.285, 3.429, 23.652], [0.79, 10.047, 22.194], [3.198, 4.257, 17.839], [2.504, 9.712, 18.172], [0.813, 1.959, 19.735], [9.72, 4.022, 16.043], [7.858, 1.979, 19.689], [7.791, 4.799, 22.184], [0.788, 6.233, 23.712], [7.642, 9.792, 19.829], [4.289, 0.99, 23.711], [6.036, 3.389, 21.697], [6.036, 8.636, 21.711], [0.787, 4.572, 19.814], [9.619, 1.808, 17.809], [0.79, 0.989, 23.713], [0.792, 3.428, 23.652], [9.508, 9.736, 18.127], [2.539, 7.38, 23.29], [7.866, 4.529, 20.121], [7.794, 6.233, 23.714], [9.539, 0.656, 21.903], [6.041, 0.661, 21.9], [7.761, 7.262, 19.943], [6.227, 6.89, 18.074], [2.492, 1.75, 17.807], [0.77, 9.456, 20.025], [9.54, 5.911, 21.896], [9.537, 8.632, 21.709], [4.289, 6.234, 23.71], [6.038, 2.948, 19.57], [7.788, 10.046, 22.196], [6.039, 2.137, 23.281], [3.724, 2.269, 15.09], [2.62, 3.114, 19.457], [5.29, 9.232, 17.741], [0.626, 0.066, 16.299], [2.54, 2.138, 23.28], [4.342, 9.812, 20.021], [2.538, 5.913, 21.896], [0.865, 4.917, 16.93], [9.076, 4.236, 17.937], [7.972, 0.636, 17.951], [7.789, 0.988, 23.716], [9.54, 7.379, 23.29], [0.789, 8.674, 23.666], [6.041, 7.382, 23.292], [9.843, 6.752, 18.657], [7.784, 8.673, 23.668], [4.372, 7.228, 19.83], [4.071, 6.953, 16.665], [7.704, 9.916, 13.376], [2.154, 6.76, 18.747], [0.795, 2.78, 15.456], [8.588, 8.873, 12.309], [6.116, 4.424, 18.223], [5.646, 0.61, 14.35], [4.193, 7.823, 14.373], [7.504, 3.884, 11.008], [7.748, 0.366, 16.003], [9.376, 7.607, 13.222], [9.008, 6.258, 14.228], [2.199, 10.299, 12.245], [4.226, 1.939, 19.709], [9.883, 1.134, 13.913], [4.123, 6.215, 15.009], [4.793, 8.642, 16.002], [0.827, 1.082, 14.962], [2.587, 3.348, 16.193], [6.027, 1.414, 18.058], [2.669, 5.258, 14.67], [0.788, 5.748, 18.429]]}, "structure_after_r2SCAN": {"cell_angstrom": [10.5, 10.5, 29.0], "elements": "O Si O O O O Si O O O Si O O O Si O O Si O Si O Si O O O Si O Si Si O Si Si O O O O Si O O O O O Si O O O O O Si Si Si Si O O O O O O O O Si O O Si Si Si O O Si O Si O O Hf O Hf Hf Hf Hf O Hf O Hf Hf O O Hf O Hf O Hf O Hf O O Hf O O O Hf O Hf O O O O O O O O O O Hf O O O O O O O O O O O Hf Hf Hf O Hf O O Hf O O O O Hf O Hf O Hf O O O O O O O Ge O O O O O O Ge Mg O O Ge Ge Ge Mg O O Ge", "tags": "0101000010011010010001010111010000100011110111101101010110111110100100111122112212211212121122221111122122211221212221111222122111121211122221211111111111111111111111", "positions_angstrom": [[2.121, 7.28, 5.284], [6.378, 8.564, 10.038], [10.264, 1.556, 8.019], [2.27, 0.288, 13.951], [2.691, 8.242, 7.773], [8.355, 8.876, 6.838], [4.831, 10.38, 6.168], [0.05, 10.174, 6.058], [4.041, 0.606, 12.473], [6.27, 8.581, 8.406], [0.687, 0.964, 6.795], [5.69, 7.223, 10.61], [1.487, 2.922, 9.962], [10.127, 7.461, 5.655], [2.289, 7.193, 11.072], [0.096, 8.623, 8.071], [5.405, 4.219, 6.434], [4.879, 5.906, 10.157], [1.073, 3.748, 7.624], [0.381, 2.865, 8.778], [3.674, 9.359, 5.589], [8.912, 3.118, 10.816], [3.021, 3.514, 5.761], [8.988, 5.872, 15.805], [0.8, 4.905, 5.3], [6.064, 3.427, 11.53], [5.546, 4.961, 15.017], [4.066, 0.699, 14.303], [0.868, 6.426, 5.868], [5.618, 2.032, 10.862], [1.425, 3.586, 6.048], [3.498, 0.993, 8.39], [4.831, 1.484, 5.694], [4.603, 10.494, 7.76], [7.91, 8.472, 10.623], [6.742, 6.724, 6.677], [9.913, 8.779, 6.609], [4.023, 2.496, 7.992], [3.485, 0.749, 9.994], [2.039, 3.753, 12.533], [10.09, 9.712, 11.741], [6.168, 3.258, 13.122], [6.857, 8.356, 6.92], [3.32, 6.207, 10.293], [1.722, 6.372, 12.381], [9.481, 3.444, 9.35], [5.111, 4.658, 11.153], [1.055, 6.288, 7.486], [1.618, 5.117, 13.351], [6.804, 4.238, 14.24], [1.317, 7.613, 8.376], [6.981, 10.036, 14.611], [0.813, 2.128, 5.645], [6.524, 8.561, 15.166], [2.126, 0.716, 7.538], [2.798, 8.618, 11.45], [0.948, 1.34, 11.787], [6.137, 9.443, 5.924], [8.832, 1.538, 11.272], [1.125, 7.289, 9.935], [4.788, 0.662, 11.044], [10.132, 3.631, 11.775], [0.096, 5.044, 14.008], [5.452, 5.758, 7.047], [9.927, 0.756, 12.181], [3.242, 7.932, 6.256], [4.287, 6.706, 6.44], [5.696, 9.902, 10.64], [4.372, 2.923, 6.449], [5.309, 5.519, 8.654], [1.096, 2.96, 11.528], [7.628, 5.408, 13.403], [4.308, 4.278, 19.883], [7.85, 5.557, 18.31], [2.569, 3.145, 21.472], [4.32, 4.56, 21.958], [4.52, 5.523, 18.208], [9.584, 2.842, 19.332], [4.319, 9.807, 21.971], [6.074, 5.672, 21.678], [6.059, 8.179, 19.29], [9.568, 3.142, 21.476], [0.819, 4.557, 21.958], [2.739, 8.261, 19.442], [4.0, 10.063, 15.689], [2.569, 0.42, 21.675], [9.395, 8.302, 19.429], [4.318, 8.433, 23.443], [0.837, 0.217, 18.013], [7.816, 3.184, 23.43], [4.214, 0.314, 17.898], [7.904, 3.483, 15.146], [9.57, 1.891, 23.06], [2.569, 8.394, 21.488], [4.316, 3.188, 23.429], [0.82, 9.805, 21.971], [3.24, 4.058, 17.639], [2.548, 9.512, 17.952], [0.844, 1.744, 19.533], [9.778, 3.835, 15.861], [7.895, 1.775, 19.472], [7.821, 4.557, 21.961], [0.819, 5.992, 23.489], [7.673, 9.58, 19.636], [4.32, 0.748, 23.488], [6.067, 3.147, 21.474], [6.067, 8.395, 21.488], [0.83, 4.362, 19.601], [9.663, 1.622, 17.593], [0.82, 0.747, 23.49], [0.822, 3.186, 23.428], [9.526, 9.548, 17.926], [2.57, 7.138, 23.067], [7.9, 4.314, 19.897], [7.825, 5.991, 23.491], [9.569, 0.414, 21.68], [6.072, 0.42, 21.677], [7.795, 7.055, 19.713], [6.264, 6.691, 17.848], [2.507, 1.555, 17.597], [0.805, 9.238, 19.799], [9.571, 5.67, 21.673], [9.568, 8.391, 21.486], [4.32, 5.993, 23.487], [6.071, 2.742, 19.346], [7.818, 9.805, 21.973], [6.07, 1.895, 23.058], [3.835, 2.119, 14.967], [2.649, 2.902, 19.241], [5.358, 9.061, 17.527], [0.66, -0.157, 16.099], [2.57, 1.896, 23.057], [4.375, 9.594, 19.797], [2.568, 5.672, 21.673], [0.917, 4.731, 16.724], [9.152, 4.057, 17.749], [8.012, 0.451, 17.756], [7.82, 0.746, 23.493], [9.571, 7.138, 23.067], [0.82, 8.433, 23.443], [6.071, 7.14, 23.069], [9.897, 6.554, 18.47], [7.815, 8.432, 23.444], [4.412, 7.024, 19.605], [4.104, 6.81, 16.485], [7.806, 9.771, 13.212], [2.197, 6.546, 18.556], [0.848, 2.598, 15.258], [8.683, 8.719, 12.159], [6.16, 4.222, 18.009], [5.725, 0.429, 14.175], [4.296, 7.645, 14.176], [7.513, 3.832, 10.933], [7.825, 0.202, 15.814], [9.457, 7.453, 13.075], [9.067, 6.114, 14.092], [2.266, 10.275, 12.057], [4.254, 1.728, 19.492], [9.906, 0.947, 13.771], [4.192, 6.062, 14.851], [4.872, 8.48, 15.796], [0.866, 0.898, 14.793], [2.631, 3.192, 15.985], [6.059, 1.235, 17.846], [2.736, 5.103, 14.559], [0.828, 5.547, 18.226]]}, "run_times": ["melt and quench of 2 cells with the learned potential PET-MAD, 64 runs (166 atoms): 1,960 to 6,501 s each on 4 vCPUs (AMD EPYC, Intel Xeon).", "r²SCAN relaxation, 128 runs (166 atoms): 92 to 930 s each on 16 vCPUs (AMD EPYC, Intel Xeon).", "HSE06 single point, 4 runs (166 atoms): 463 to 975 s each on 16 vCPUs (AMD EPYC, Intel Xeon)."]}